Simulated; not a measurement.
{"formula": "Li4NH", "space_group": "I4_1/a", "property": "Seebeck coefficient against doping and temperature", "of": {"carriers": "holes"}, "method": {"name": "Boltzmann equation at a constant relaxation time, on r²SCAN's bands with spin–orbit coupling", "program": "The DFT code and BoltzTraP2 26.3.1", "known_error": "In our only tests with gaps over 1 eV in r²SCAN, on three oxides and TiCoSb, whose gaps reach 2.2 eV, it fell short of all 14 measured coefficients, typically by a third."}, "notes": ["BoltzTraP2 interpolated the bands from 207 k-points that symmetry leaves distinct, and misses further points near the edges by about 1 meV.", "Each mass is that of one parabolic band with as many holes and the same conductivity or Seebeck coefficient.", "The values without an axis are for grains of all orientations side by side.", "While one sign of carrier conducts, the coefficient depends on how the relaxation time changes with energy, and not on its length. The second set of values has scattering in proportion to the density of states, which in doped crystals missed measurements by more, nearly always falling short, and sometimes had the wrong sign.", "Doping only moves the Fermi level in the static crystal's bands, which is crude at 10²¹ per cm³. Phonon drag and polarons are left out, and whether the crystal can be so doped or so heated isn't calculated.", "The remaining notes are on the crystal's structure and ground state.", "The gap in r²SCAN is typically 20 to 30% too narrow, by our tests."], "caution": "Some of these results are doubtful; see the notes after them.", "values": {"net_doping_per_cm3": [1e+18, 1e+19, 1e+20, 1e+21], "seebeck_coefficient_microvolt_per_K": {"300 K": [755, 556, 358, 163], "600 K": [820, 622, 424, 227], "900 K": [856, 658, 460, 262]}, "seebeck_coefficient_with_scattering_by_density_of_states_microvolt_per_K": {"300 K": [731, 532, 334, 136], "600 K": [787, 588, 390, 192], "900 K": [826, 628, 429, 232]}, "seebeck_coefficient_by_axis_microvolt_per_K": {"a": {"300 K": [769, 571, 373, 181], "600 K": [840, 642, 443, 247], "900 K": [872, 674, 476, 277]}, "c": {"300 K": [738, 540, 341, 141], "600 K": [788, 589, 391, 191], "900 K": [823, 625, 426, 228]}}, "conductivity_over_relaxation_time_1e18_per_ohm_m_s": {"300 K": [0.0091, 0.091, 0.91, 8.7], "600 K": [0.0072, 0.072, 0.72, 6.8], "900 K": [0.0057, 0.057, 0.56, 5.4]}, "conductivity_over_relaxation_time_by_axis_1e18_per_ohm_m_s": {"a": {"300 K": [0.0073, 0.073, 0.73, 7.3], "600 K": [0.0067, 0.067, 0.67, 6.6], "900 K": [0.0058, 0.058, 0.58, 5.6]}, "c": {"300 K": [0.013, 0.13, 1.3, 11], "600 K": [0.0082, 0.082, 0.81, 7.3], "900 K": [0.0055, 0.055, 0.54, 5.0]}}, "fermi_level_below_the_valence_band_top_eV": {"300 K": [-0.17, -0.11, -0.05, 0.02], "600 K": [-0.39, -0.28, -0.16, -0.03], "900 K": [-0.64, -0.46, -0.28, -0.09]}, "conductivity_mass_in_electron_masses": {"300 K": [3.1, 3.1, 3.1, 3.2], "600 K": [3.9, 3.9, 3.9, 4.1], "900 K": [5.0, 5.0, 5.0, 5.2]}, "seebeck_mass_in_electron_masses": {"300 K": [7.6, 7.6, 7.5, 6.9], "600 K": [6.3, 6.3, 6.3, 6.0], "900 K": [5.5, 5.5, 5.5, 5.4]}, "highest_power_factor_over_relaxation_time_1e10_W_per_m_K2_s": {"300 K": 23, "600 K": 35, "900 K": 37}, "doping_at_that_power_factor_per_cm3": {"300 K": 9e+20, "600 K": 1e+21, "900 K": 1e+21}, "seebeck_coefficient_at_that_power_factor_microvolt_per_K": {"300 K": 173, "600 K": 227, "900 K": 262}, "gap_of_these_bands_eV": 2.47}, "structure": {"origin_choice": 2, "cell": {"a": 4.831, "c": 9.832}, "sites": [["Li", "16f", 0.1922, 0.0441, 0.2824], ["N", "4a", 0, 0.25, 0.125], ["H", "4b", 0, 0.25, 0.625]], "relaxed_in": "r²SCAN", "starting_structure": "a measured one from the Crystallography Open Database"}, "ground_state": {"method": "r²SCAN", "program": "dft", "energy_above_hull_meV_per_atom": 0, "magnetic_order": "none"}, "notes_on_the_results": {"notes": ["The bands have a gap of 2.47 eV, against a gap of 2.47 eV without spin–orbit coupling.", "Within 0.3 eV of their top, the valence bands have maxima at a point near k = (0.36, 0.44, 0.42) (2 valleys) and at a point near k = (0.23, 0.44, 0) (4 valleys, 0.18 eV lower). Here k is in the reciprocal axes of the conventional cell. Valleys with a barrier of under 15 meV between them count as one.", "The highest power factor is sought among the dopings of 10¹⁷ to 10²¹ per cm³ that give the coefficient the carriers' own sign, and leave the Fermi level within 0.5 eV of the gap. At 600 and 900 K it is still rising at one of those limits."]}, "run_times": {"this_property": ["r²SCAN+SOC single point with band energies, 3 runs (12 atoms, 75 k-points): from 5 s (bands at 21 k-points) to 10 s (bands at 159 k-points) on 16 vCPUs, summing to 22 s.", "BoltzTraP2, band interpolation and Boltzmann transport (12 atoms, 8 bands, 207 irreducible k-points): 8 s on 4 vCPUs (AMD EPYC).", "BoltzTraP2, band interpolation and search for valleys (12 atoms, 8 bands, 207 irreducible k-points): 3 s on 4 vCPUs (AMD EPYC).", "Together these used 6.6 vCPU-minutes."]}}